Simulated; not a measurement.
{"formula": "CaIrPdSn2", "space_group": "P4/nmm", "property": "Bader charges", "method": {"name": "r²SCAN, with Bader's analysis of the density", "program": "our DFT code", "known_error": "In our tests on over 100 crystals, our DFT code's and VASP's mean charges of an element differed by 0.01 e in the median, and by about 0.3 e at most, in perchlorates, where our DFT code's match a calculation with all the electrons."}, "notes": ["Sites are numbered by element in the order of the structure's list, and are given only where an element's atoms differ by 0.05 e or more.", "A Bader charge is not an oxidation state: in a salt it's usually smaller, and in an alloy it also counts how the atoms share the space.", "Our own script averages the atoms' charges, and gives any maximum of the density on a bond between two like atoms of a non-metal or metalloid to those atoms.", "Electrons between the atoms, as in an electride, count as an atom's unless the density has a maximum there.", "The values leave out spin–orbit coupling."], "values": {"mean_charges_e": {"Ca": 1.47, "Ir": -1.53, "Pd": -0.78, "Sn": 0.42}, "charges_of_unlike_sites_e": {"Sn1": 0.53, "Sn2": 0.31}, "mean_basin_volumes_Å3": {"Ca": 14.9, "Ir": 28.8, "Pd": 23.3, "Sn": 21.7}}, "structure": {"origin_choice": 2, "cell": {"a": 4.602, "c": 10.412}, "sites": [["Ca", "2c", 0.25, 0.25, 0.2476], ["Ir", "2c", 0.25, 0.25, 0.6286], ["Pd", "2a", 0.75, 0.25, 0], ["Sn", "2b", 0.75, 0.25, 0.5], ["Sn", "2c", 0.25, 0.25, 0.8746]], "relaxed_in": "r²SCAN", "starting_structure": "a calculated one from the Open Quantum Materials Database"}, "ground_state": {"method": "r²SCAN", "program": "our DFT code", "energy_above_hull_meV_per_atom": 23, "magnetic_order": "none"}, "run_times": {"this_property": ["Our DFT code, r²SCAN single point with Bader charges (10 atoms, 384 k-points): 31 s on 4 vCPUs (AMD EPYC)."]}}